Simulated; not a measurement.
{"formula": "BiCuPtS3", "space_group": "P2_12_12_1", "property": "refractive index and optical absorption", "method": {"name": "r²SCAN by independent particles, moved to HSE06's gap, without excitons, local fields, phonons or spin–orbit coupling", "program": "dft", "known_error": "In our tests on 54 crystals with direct gaps over 1.2 eV, it missed the refractive index measured below the gap by 3% on average, while Abbe numbers were about a quarter too high, and absorption near the edge was often only half the measured."}, "notes": ["If p, d or f levels of Bi and Pt form a band edge, spin–orbit coupling mixes them, which can brighten a weak or forbidden transition, though not one that parity forbids, and can shrink the spread between polarisations.", "The onsets share the error of HSE06's gap. In our tests on nine compounds of Pd, Pt or Ir without moments, none an oxide, fluoride or chloride, HSE06 missed the measured gap by 0.3 eV on average, either way.", "Coordinates of k are in the reciprocal axes of the conventional cell.", "The remaining notes are on the crystal's structure and ground state.", "The ground state's band edges weren't searched for again with spin–orbit coupling, so its gap with that may be too wide. The ground state's two gaps alone don't show whether spin–orbit coupling has inverted the bands.", "r²SCAN puts Cu's and Ag's filled d levels too high, so such a compound's gap is typically 0.6 to 1.1 eV too narrow, and can close.", "With spin–orbit coupling a gap in r²SCAN is usually too narrow, unless the bands are inverted, so it needn't be nearer the real one than the gap without."], "caution": "Some of these results are doubtful; see the notes after them.", "structure": {"cell": {"a": 4.951, "b": 7.755, "c": 12.642}, "sites": [["Bi", "4a", 0.0901, 0.1191, 0.1307], ["Cu", "4a", 0.0226, 0.119, 0.4389], ["Pt", "4a", 0.0049, 0.6324, 0.7496], ["S", "4a", 0.2342, 0.6357, 0.9127], ["S", "4a", 0.2392, 0.1266, 0.9109], ["S", "4a", 0.2379, 0.3809, 0.704]], "relaxed_in": "r²SCAN", "starting_structure": "a calculated one from the Materials Project"}, "values": {"refractive_index_at_long_wavelengths": 3.83, "electronic_permittivity": 14.7, "refractive_index_at_589_nm": 4.4, "refractive_index_at_589_nm_by_polarisation": {"along a": 4.41, "along b": 4.26, "along c": 4.54}, "birefringence_at_long_wavelengths": 0.234, "birefringence_at_589_nm": 0.279, "abbe_number": null, "onset_of_direct_absorption_at_1_per_μm_eV": 1.41, "onset_above_band_gap_eV": 0.14, "onset_of_direct_absorption_at_10_per_μm_eV": 1.64, "direct_absorption_at_589_nm_per_μm": 36, "efficiency_of_an_ideal_solar_cell_0.5_μm_thick_by_direct_absorption_percent": 29.0}, "ground_state": {"method": "r²SCAN", "program": "dft", "energy_above_hull_meV_per_atom": 0, "magnetic_order": "none"}, "notes_on_the_results": {"notes": ["Every transition is moved up by 0.59 eV, which makes the least direct gap 1.33 eV, as in HSE06. The band gap in HSE06 is 1.28 eV, and without phonons nothing is absorbed between the two.", "The transition across r²SCAN's least direct gap, at a point near k = (0.26, 0, 0), is forbidden or nearly so: its Kane energy 2|p|²/m is under 0.01 eV. The first transition at that point whose mean Kane energy is 1 eV or more lies 1.49 eV higher.", "Some polarisation reaches 1 per μm at 1.38 eV, and at 1.54 eV all of them do, a spread of 0.16 eV. By axis, it is first reached at 1.47 eV along a, 1.38 eV along b and 1.54 eV along c.", "Up to 8 eV, the mean ε₂, smoothed, has a peak of 18 at 2.5 eV.", "Light of 589 nm lies above the direct gap, so the index there is the real part of a complex one, which we haven't tested and which can change fast with the wavelength. The mean index doesn't rise from 656 nm to 486, where it is 5.14 and 4.05, so it has no Abbe number.", "Sunlight (AM1.5G) offers 36.5 mA/cm² above the band gap of 1.28 eV, of which a film 500 nm thick on a mirror, with no reflection at its front, absorbs 32.2. With only the radiative loss of a perfect absorber with that gap, a film's efficiency would be 29.0%.", "Spin–orbit coupling, which is left out, narrows the least direct gap by 0.33 eV, and may move the onsets by as much. A solar cell's efficiency could be far from this one."]}, "run_times": {"this_property": ["HSE06 single point with band energies (24 atoms, 54 k-points, bands at 7 k-points): 84 s on 32 vCPUs (AMD EPYC).", "r²SCAN single point with independent-particle optics (24 atoms, 72 k-points, 113 empty bands): 39 min on 4 vCPUs (AMD EPYC).", "r²SCAN single point with independent-particle optics (24 atoms, 72 k-points, 1 k-point for the optics, 54 empty bands): 37 s on 16 vCPUs (AMD EPYC).", "Together these used 3.5 vCPU-hours."]}}